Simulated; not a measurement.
{"formula": "Pb4SBr6", "space_group": "Cm", "property": "effective masses", "method": {"name": "r²SCAN+rVV10 without spin–orbit coupling or phonons, as the bare bands' conductivity masses, averaged over each edge's carriers at 300 K", "program": "The DFT code and BoltzTraP2 26.3.1"}, "notes": ["A carrier's mass is the harmonic mean over directions.", "The distance to the next band is the least at one k-point, among the states within 0.1 eV of the edge.", "Spin–orbit coupling on its heavy atoms can change the masses markedly.", "Coordinates of k are in the reciprocal axes of the conventional cell.", "The remaining notes are on the crystal's structure and ground state.", "Without spin–orbit coupling, the gap in r²SCAN+rVV10 of a halide of Tl or Pb is typically about 10% too narrow.", "With spin–orbit coupling a gap in r²SCAN+rVV10 is usually too narrow, so it needn't be nearer the real one than the gap without."], "caution": "Some of these results are doubtful; see the notes after them.", "values": {"electron_mass_mₑ": 0.37, "electron_masses_by_direction_mₑ": {"along b": 0.26, "at 9° from the normal to the bc plane": 0.39, "at 9° from c": 0.58}, "electron_density_of_states_mass_mₑ": 0.37, "effective_density_of_conduction_states_at_300_K_per_cm3": 5.7e+18, "conduction_bottom_at": "zone-boundary point k = (0, 0, 0.5)", "distance_to_the_next_conduction_band_eV": 0.78, "hole_mass_mₑ": 3.8, "hole_masses_by_direction_mₑ": {"at 5° from a": 2.2, "along b": 4.2, "at 5° from the normal to the ab plane": 12}, "hole_density_of_states_mass_mₑ": 4.4, "effective_density_of_valence_states_at_300_K_per_cm3": 2.3e+20, "valence_top_at": "zone-boundary point k = (1, 0, −0.5)", "distance_to_the_next_valence_band_eV": 0.16}, "structure": {"cell": {"a": 18.434, "b": 4.261, "c": 9.864, "beta": 119.98}, "sites": [["Pb", "2a", 0, 0, 0], ["Pb", "2a", 0.2341, 0, 0.5124], ["Pb", "2a", 0.4965, 0, 0.5158], ["Pb", "2a", 0.7419, 0, 0.9588], ["S", "2a", 0.7134, 0, 0.6636], ["Br", "2a", 0.0445, 0, 0.3503], ["Br", "2a", 0.098, 0, 0.8077], ["Br", "2a", 0.3737, 0, 0.059], ["Br", "2a", 0.422, 0, 0.7424], ["Br", "2a", 0.6305, 0, 0.1557], ["Br", "2a", 0.8604, 0, 0.3912]], "relaxed_in": "r²SCAN+rVV10", "starting_structure": "a calculated one from the Alexandria database"}, "ground_state": {"method": "r²SCAN+rVV10", "program": "dft", "energy_above_hull_meV_per_atom": 23, "magnetic_order": "none"}, "notes_on_the_results": {"on_the_method": {"known_error": "We have no test on bands as narrow as its holes', whose masses depend strongly on the functional, and whose real carriers often hop as small polarons."}}, "run_times": {"this_property": ["r²SCAN+rVV10 single point with band energies, 5 runs (11 atoms, 36 k-points): from 12 s (bands at 58 k-points) to 41 s (bands at 320 k-points) on 16 vCPUs (Intel Xeon), summing to 2.1 min.", "r²SCAN+rVV10 single point with band energies (11 atoms, 36 k-points, bands at 14 k-points): 17 s on 4 vCPUs (Intel Xeon).", "BoltzTraP2, band interpolation and Boltzmann transport (11 atoms, 3 bands, 556 irreducible k-points): 22 s on 4 vCPUs (AMD EPYC).", "Together these used 37 vCPU-minutes."]}}